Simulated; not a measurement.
{"formula": "MgPtZn", "space_group": "Imma", "property": "electric field gradients and quadrupole couplings", "method": {"name": "r²SCAN", "program": "dft", "known_error": "These runs use's own PAW data, which differ from the ground state's."}, "notes": ["The gradients are for atoms at rest. Vzz is the tensor's principal value of largest size. A coupling is the size of eQVzz/h, for the isotope's tabulated quadrupole moment Q (Stone, IAEA, INDC(NDS)-0833, 2021).", "Spin–orbit coupling is left out, which can move the gradients at and beside Pt. In our tests it moved some heavy elements' by next to nothing, and Bi's in Bi₂Se₃ by over half.", "We haven't compared a gradient at Pt with measurement, so the known error doesn't cover it."], "caution": "Some of these results are doubtful; see the notes after them.", "values": {"sites": {"Mg": {"Vzz_1e21_V_per_m2": 0.6, "asymmetry": 0.36, "isotope": "25Mg", "quadrupole_coupling_size_MHz": 2.88, "highest_NQR_line_MHz": 0.843}, "Pt": {"Vzz_1e21_V_per_m2": -29.4, "asymmetry": 0.17, "Vzz_axis": "towards a neighbouring Pt"}, "Zn": {"Vzz_1e21_V_per_m2": -8.96, "asymmetry": 0.93, "isotope": "67Zn", "quadrupole_coupling_size_MHz": 26.4, "highest_NQR_line_MHz": 7.07}}}, "structure": {"cell": {"a": 4.965, "b": 5.516, "c": 7.039}, "sites": [["Mg", "4e", 0, 0.25, 0.6345], ["Pt", "4a", 0, 0, 0], ["Zn", "4c", 0.25, 0.25, 0.25]], "relaxed_in": "r²SCAN", "starting_structure": "a guess, made by putting other elements into another crystal's structure, and relaxing or resizing it with learned potentials"}, "ground_state": {"method": "r²SCAN", "program": "dft", "energy_above_hull_meV_per_atom": 0, "magnetic_order": "none"}, "notes_on_the_results": {"notes": ["By Löwdin's projections in the DFT code, Pt's d orbitals hold 9.37 electrons, and dxy + dx²−y² − (dxz + dyz)/2 − dz² is +0.11, with z along the axis of Vzz. These counts move charge from anions to cations, so they compare only between sites with like neighbours, and to about 0.03 electron. A positive imbalance makes Vzz more positive, but uneven p orbitals, which aren't counted, often outweigh it.", "The gradient at Pt is what is left of large parts that cancel.", "At Mg and Zn, a coarser mesh of k-points may change the gradient by up to a quarter, or by 0.04 × 10²¹ V/m² where it is small.", "Where the asymmetry is near 1, Vzz's sign and axis say little.", "The remaining notes are on the crystal's structure and ground state.", "Learned potentials relaxed some other structures of this formula and put them higher, and DFT didn't calculate them, so one may still be lower."]}, "run_times": {"this_property": ["r²SCAN single point with electric field gradients (6 atoms, 4,320 k-points): 85 s on 4 vCPUs (Intel Xeon).", "r²SCAN single point with electric field gradients on a coarser k-mesh as a check (6 atoms, 2,025 k-points): 24 s on 4 vCPUs (Intel Xeon).", "r²SCAN single point (6 atoms, 10×10×10 k-mesh): 19 s on 4 vCPUs (AMD EPYC).", "Together these used 8.5 vCPU-minutes."]}}